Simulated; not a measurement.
{"formula": "GdAu2Si2", "space_group": "I4/mmm", "property": "surface energy and work function", "of": {"face": "(1 0 1)", "termination": "half a plane of Gd, with Au at 0.98 Å beneath it as cut"}, "method": {"name": "r²SCAN on a slab", "program": "dft", "known_error": "In our r²SCAN tests on four faces of Fe and Ni, work functions were 0.25 to 1.0 eV too low, and Fe's mean surface energy matched measurement; other magnets' are untested."}, "notes": ["The slab was started in the crystal's magnetic order, and no other was tried at the face.", "The surface stress is rough: in our test on one face of a metal, it went from 0.8 to 1.9 N/m with the mesh and the thickness.", "The moments are sizes, for each element's outermost atoms, however deep those lie. Each is within a sphere whose radius is about 0.4 of its atom's shortest bond, so a change in that bond at the face changes the value by that alone.", "The cut leaves half of one plane on each side, and a face that ends in a whole plane can have very different values.", "The cut breaks 17.0 Gd–Au (3.32 Å), 17.0 Gd–Si (3.23 Å), 8.5 Au–Au (3.01 Å) and 8.5 Au–Si (2.55 Å) bonds per nm², for the two new faces together.", "The slab is bare and stoichiometric. A learned potential (PET-OMat, with Tb for Gd) chose its cut and starting positions, from which r²SCAN relaxed it. A reconstruction may have been missed, and no other thickness was tried.", "The values leave out spin–orbit coupling.", "The remaining notes are on the crystal's structure and ground state.", "r²SCAN can choose the wrong magnetic order in a metal."], "caution": "Some of these results are doubtful; see the notes after them.", "values": {"surface_energy_J_per_m2": 1.15, "work_function_eV": 3.38, "tensile_surface_stress_averaged_over_directions_N_per_m": 0.8, "outer_atoms_move_out_from_slab_middle_A": {"Gd": -0.35}, "moment_within_spheres_of_topmost_atoms_μB": {"Gd": 7.12}, "their_moment_within_spheres_in_the_crystal_μB": {"Gd": 7.09}}, "structure": {"cell": {"a": 4.263, "c": 10.2}, "sites": [["Gd", "2a", 0, 0, 0], ["Au", "4d", 0, 0.5, 0.25], ["Si", "4e", 0, 0, 0.3872]], "relaxed_in": "r²SCAN", "starting_structure": "a measured one from the Crystallography Open Database", "slab": {"atoms": 40, "thickness_A": 15.7, "surface_cell": {"a": 4.26, "b": 11.06, "gamma": 90.0}}}, "ground_state": {"method": "r²SCAN", "program": "dft", "energy_above_hull_meV_per_atom": 0, "magnetic_order": "antiferromagnetic"}, "notes_on_the_results": {"notes": ["Relaxing moves Au atoms by up to 1.1 Å, so the values are of a face that has rearranged, and may no longer end as it was cut.", "Another cut of this face gives 1.19 J/m², as the mean of its two sides."]}, "run_times": {"this_property": ["The learned potential PET-OMat, first guess at the structure, which DFT may not use (10 atoms): 8 s on 4 vCPUs (AMD EPYC).", "The learned potential PET-OMat, screening and relaxations of candidate slabs, 3 runs (at most 96 atoms): from 46 s (1 face) to 3.7 min (12 faces) on 16 vCPUs, summing to 5.5 min.", "r²SCAN relaxation in a fixed cell, 5 runs (spin-polarised, cell with vacuum): from 2.0 min (30 atoms, 45 k-points, 5 steps) to 4.3 min (40 atoms, 36 k-points, 6 steps) on 16 vCPUs (Intel Xeon), summing to 17 min.", "r²SCAN single point, 9 runs (spin-polarised): from 60 s (10 atoms, 1,183 k-points) to 5.8 min (20 atoms, 585 k-points) on 16 vCPUs, summing to 28 min.", "Together these used 14 vCPU-hours.", "These runs were for 5 cuts of its faces together."]}}